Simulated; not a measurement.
{"formula": "Li", "space_group": "Im-3m", "property": "the bulk modulus, at the volume where the RPA's energy is least", "method": {"name": "the RPA on the bulk modulus, starting from the crystal as relaxed in r²SCAN", "program": "our DFT code", "in_general": "Exact exchange plus correlation in the random-phase approximation (RPA), on r²SCAN's orbitals, at five volumes, without vibrations. The ground state's own method gives the curve's shape. Against measurements listed by Goldzak et al. (2022) and Levämäki et al. (2014), it missed on average by 2% for seven simple insulators, 4% for ten nonmagnetic transition metals and 7% for five soft metals. r²SCAN missed by 3, 8 and 6%. VASP gives the exchange and correlation energies, or our DFT code for a soft metal, and in a check the other repeats them. Our own scripts choose the cells, combine and extrapolate the runs, and fit the curve.", "caveats": ["The error is judged from the energies' scatter and their changes with the settings, and from the error of the volume, on which a modulus depends steeply. It leaves out the RPA's own error."]}, "notes": ["Our DFT code calculated the energy by the RPA, with exact exchange, on r²SCAN's orbitals, at 17.21, 18.55, 20.00, 21.55 and 23.23 Å³ per atom.", "The error is judged from the energies' scatter and their changes with the settings, and from the error of the volume, on which a modulus depends steeply. It leaves out the RPA's own error. The calculations went as far as 512 k-points."], "caution": "Some of these results are doubtful; see the notes after them.", "values": {"bulk_modulus_by_the_RPA_in_GPa": null}, "structure": {"cell": {"a": 3.477}, "sites": [["Li", "2a", 0, 0, 0]], "relaxed_in": "r²SCAN", "starting_structure": "a measured one from the Crystallography Open Database"}, "notes_on_the_results": {"notes": ["Bulk modulus by the RPA: 14 ± 3 GPa, at zero pressure and without vibrations. That is at 20.26 Å³ per atom, where its energy is least.", "This result is too unsure to count as a result, since its error is over 15% of the modulus.", "From the same cells r²SCAN gives 13 GPa, at its own 21.02 Å³ per atom, and 15 at the RPA's volume. The two methods' own moduli differ by no more than the error, so this doesn't settle which is the larger.", "At those volumes the RPA's energy lies 26, 7, 0, 3 and 16 meV per atom above the lowest of them, and r²SCAN's figures are 37, 14, 2, 0 and 8.", "r²SCAN's curve is scaled and tilted to fit the RPA's energies, which scatter about it by 0.1 meV per atom. The symmetry is kept, so nothing here tests whether the crystal is stable."]}, "run_times": {"this_calculation": ["Our DFT code, r²SCAN relaxation in a fixed cell, 8 runs (1 atom, 22×22×22 k-mesh, 1 step): 2 to 4 s each on 4 vCPUs, summing to 24 s.", "Our DFT code, RPA@r²SCAN total energy at reduced cutoffs with its ground state, 10 runs (1 atom, 200 eV response cutoff): from 17 s (6×6×6 k-mesh, 39 empty bands) to 1.8 min (8×8×8 k-mesh, 53 empty bands) on 16 vCPUs, summing to 11 min.", "Our DFT code, r²SCAN single point, 5 runs (1 atom, 800 eV cutoff): from 1 s (21×21×21 k-mesh) to 2 s (23×23×23 k-mesh) on 4 vCPUs, summing to 8 s.", "Our DFT code, RPA@r²SCAN total energy with its ground state, 5 runs (1 atom, 6×6×6 k-mesh, 400 eV response cutoff): from 18 s (119 empty bands) to 2.7 min (128 empty bands) on 16 vCPUs, summing to 4.5 min.", "Together these used 4.2 vCPU-hours."]}}